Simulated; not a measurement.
{"formula": "BaCaAmSbO6", "space_group": "C2/c", "property": "relaxed structure and formation energy", "method": {"name": "r²SCAN", "program": "dft", "known_error": "On compounds of Pa to Cm in our tests, with or without rVV10, it missed over 50 measured formation enthalpies by 0.07 to 0.08 eV per atom and 147 volumes by 2.2% on average."}, "notes": ["DFT took every step of the relaxation. No distortion of lower symmetry was looked for, except any that an order of spins or orbitals brings, so the crystal may be unstable against one.", "The values with spin–orbit coupling rest on a further run, with no atom moved and the spins started along c. All the others leave it out. With Pa to Cm we haven't tested the coupling's effect on the formation energy against measurement, and it can differ much between functionals and between programs.", "The hull is built from a list of measured and predicted phases of these elements, in the same method. Most of those were relaxed by a learned potential and then loosely by DFT, which in a few left the potential's cell as it was.", "In our tests the cohesive energies of Th to Cm missed by up to 1 eV per atom.", "The density takes Am's mass number as 243.", "A label such as O1 counts that element's sites, in the structure's order.", "Nearly all the compounds of Am from which the hull is built are copies of like elements' compounds, so a missing competing phase is likelier than usual.", "A partly filled 5f shell has several states in r²SCAN, and a calculation can end in one that is up to 0.1 eV per atom above the lowest, with another gap and another ranking of the magnetic orders. In our tests against measurement, r²SCAN bound trivalent americium too weakly, by about 0.8 eV for each Am atom, and tetravalent by 0.4. So it can make americium divalent where it really isn't.", "The moments on americium are the spins alone, without the orbital moment. In trivalent americium, the usual kind, the orbital moment cancels the spin, so americium may really have no moment.", "Americium has no stable isotope, so this crystal is radioactive.", "With spin–orbit coupling a gap in r²SCAN is usually too narrow, so it needn't be nearer the real one than the gap without.", "r²SCAN can choose the wrong magnetic order, or give one to a crystal that really has none."], "values": {"formation_energy_eV_per_atom": -2.692, "energy_above_hull_meV_per_atom": 68, "cohesive_energy_eV_per_atom": 5.29, "band_gap_eV": 0.46, "gap_is_direct": false, "least_direct_gap_eV": 0.5, "density_g_per_cm3": 7.15, "volume_Å3_per_atom": 14.82, "magnetic_order": "ferromagnetic", "kind_of_order_is_decided_in_this_method": true, "net_moment_μB_per_formula_unit": 6.0, "formation_energy_with_spin_orbit_eV_per_atom": -2.706, "band_gap_with_spin_orbit_eV": 0.32, "dimensions_of_bonding": 3, "is_polar": false, "nearest_neighbours_Å": {"Sb–O": 1.98, "Am–O": 2.25, "Ca–O": 2.39, "Ba–O": 2.7}, "neighbours": {"Ba": "10 O at 2.70 to 3.12 Å [2 more O at 3.72 Å]", "Ca": "6 O (2 at 2.39, 2 at 2.42 and 2 at 3.02 Å) [4 more O at 3.27 to 3.32 Å]", "Am": "6 O (2 at 2.25, 2 at 2.35 and 2 at 2.39 Å) [AmO₆ octahedron, angles 86 to 94°]", "Sb": "6 O (2 at 1.98, 2 at 2.01 and 2 at 2.02 Å) [SbO₆ octahedron]", "O1": "1 Sb at 2.02 Å, 1 Am at 2.39 Å, 2 Ca at 2.42 and 3.02 Å and 1 Ba at 2.89 Å", "O2": "1 Sb at 2.01 Å, 1 Am at 2.35 Å, 1 Ca at 2.39 Å and 2 Ba at 2.91 and 3.12 Å", "O3": "1 Sb at 1.98 Å, 1 Am at 2.25 Å and 2 Ba at 2.70 and 2.75 Å"}, "shortest_distances_of_other_pairs_Å": {"Ca–Am": 3.56, "Ba–Sb": 3.56, "Ca–Sb": 3.57, "Ba–Am": 3.57}, "lowest_mixture_of_other_formulas": [{"formula": "Ba3CaSb2O9", "space_group": "C2/c", "share_of_atoms": 0.5, "formation_energy_eV_per_atom": -2.588, "structure_is_from": "the Materials Project"}, {"formula": "Am6SbO12", "space_group": "R-3", "share_of_atoms": 0.281, "formation_energy_eV_per_atom": -2.997, "structure_is_by_analogy": true}, {"formula": "Ca2AmSbO6", "space_group": "Pc", "share_of_atoms": 0.111, "formation_energy_eV_per_atom": -2.763, "structure_is_by_analogy": true}, {"formula": "CaO", "space_group": "Fm-3m", "share_of_atoms": 0.074, "formation_energy_eV_per_atom": -3.219, "structure_is_from": "the Materials Project"}, {"formula": "Ca2Sb2O5", "space_group": "Pnma", "share_of_atoms": 0.033, "formation_energy_eV_per_atom": -2.322, "structure_is_by_analogy": true}], "energy_above_that_mixture_meV_per_atom": 68}, "structure": {"cell": {"a": 8.426, "b": 8.295, "c": 8.484, "beta": 90.2}, "sites": [["Ba", "4e", 0, 0.0154, 0.25], ["Ca", "4e", 0, 0.5161, 0.25], ["Am", "4c", 0.25, 0.25, 0], ["Sb", "4d", 0.25, 0.25, 0.5], ["O", "8f", 0.0231, 0.3027, 0.4425], ["O", "8f", 0.1941, 0.2747, 0.7295], ["O", "8f", 0.2018, 0.0165, 0.5051]], "relaxed_in": "r²SCAN", "before_relaxation": {"source": "a guess, made by putting other elements into another crystal's structure, with its cell estimated from like compounds, by learned potentials and a fit to DFT's volumes", "space_group": "P-1", "cell": {"a": 5.902, "b": 5.952, "c": 8.38, "alpha": 90.52, "beta": 90.49, "gamma": 90.1}, "sites": [["Ba", "2i", 0.0051, 0.527, 0.7503], ["Ca", "2i", 0.4929, 0.0392, 0.754], ["Am", "1a", 0, 0, 0], ["Am", "1h", 0.5, 0.5, 0.5], ["Sb", "1b", 0, 0, 0.5], ["Sb", "1e", 0.5, 0.5, 0], ["O", "2i", 0.1027, 0.9958, 0.2691], ["O", "2i", 0.1993, 0.2662, 0.5361], ["O", "2i", 0.2305, 0.3011, 0.975], ["O", "2i", 0.2709, 0.8082, 0.559], ["O", "2i", 0.3154, 0.7786, 0.948], ["O", "2i", 0.4417, 0.5572, 0.2322]]}}, "notes_on_the_results": {"notes": ["The crystal's relaxation began in space group P-1 with 20 atoms in the primitive cell, and ended within 0.03 Å of the higher symmetry of space group C2/c.", "Through its 10 O, Ba shares faces with 2 Am and 2 Sb, edges with 2 Ba, 2 Ca, 2 Am and 2 Sb, and corners with 4 Ba and 4 Ca. Through its 6 O, Ca shares edges with 2 Ba, 2 Ca, 2 Am and 2 Sb, and corners with 4 Ba, 2 Am and 2 Sb. Through its 6 O, Am shares faces with 2 Ba, edges with 2 Ba and 2 Ca, and corners with 2 Ca and 6 Sb. Through its 6 O, Sb shares faces with 2 Ba, edges with 2 Ba and 2 Ca, and corners with 2 Ca and 6 Am.", "The formation energy is relative to bcc Ba, fcc Ca, distorted double hcp Am (antiferromagnetic in r²SCAN, unlike the real metal), rhombohedral Sb and O₂ molecules.", "Another structure of this formula, one built by analogy with a form of BaCaSmSbO₆, in space group P222, lies 1 meV per atom below the crystal, which counts as a tie, and has nearly the same volume.", "The band gap is indirect, from a point near k = (0.46, 0.02, −0.42) to the zone-boundary point k = (0.5, 0.5, 0). Both edges of the gap belong to the majority spin. The least direct gap within one spin lies at the zone-boundary point k = (0.5, 0.5, 0). r²SCAN puts the filled 5f levels of americium too high and the empty ones too low, so the real gap may be much wider than r²SCAN's, as it was by 1.5 to 2 eV in our tests of three dioxides. Here k is in the reciprocal axes of the conventional cell.", "Spin–orbit coupling changes the gap by at most a third, and on average narrows the direct gaps by under a third of the least one, so the bands are taken not to be inverted by it."]}, "run_times": {"relaxation_and_ground_state": ["r²SCAN single point, 13 runs (spin-polarised): from 23 s (20 atoms, 48 k-points, light settings) to 5.4 min (20 atoms, 192 k-points) on 16 vCPUs (Intel Xeon), summing to 19 min.", "r²SCAN relaxation, with its SCF unconverged (20 atoms, 64 k-points, spin-polarised): 1.7 min on 16 vCPUs (AMD EPYC).", "r²SCAN relaxation, 8 runs (spin-polarised): from 2.0 min (20 atoms, 64 k-points, 3 steps) to 72 min (40 atoms, 32 k-points, 23 steps) on 16 vCPUs (Intel Xeon), summing to 2.8 h.", "r²SCAN single point with band energies, 4 runs (20 atoms, spin-polarised): from 65 s (36 k-points, bands at 17 k-points) to 3.9 min (192 k-points, bands at 60 k-points) on 16 vCPUs (Intel Xeon), summing to 13 min.", "r²SCAN+SOC single point with band energies, 2 runs (20 atoms, 36 k-points): 5.9 min (bands at 17 k-points) and 21 min (with a search for the band edges over many further k-points) on 16 vCPUs (Intel Xeon).", "Together these used 60 vCPU-hours."]}}